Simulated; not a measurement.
{"formula": "Ga2Ti7O6", "space_group": "C2/m", "property": "lattice thermal conductivity", "of": {"temperature_K": 600}, "method": {"name": "the phonons' Boltzmann equation with three-phonon, four-phonon and isotope scattering but none by electrons, and wave-like tunnelling between branches, on forces from r²SCAN", "program": "The DFT code, phono3py 4.13 and FourPhonon 1.3, with our own scripts for the force constants", "known_error": "In our test on six metals, against the lattice's part in published calculations that have the electrons' scattering, three came within 15% and three were about 2 to 4 times too high, and four carbides and nitrides that we checked for their high values were 4 to 9 times too high."}, "notes": ["The crystal is taken as perfectly ordered, and any mixing of its elements on one kind of site, as in a solid solution, would usually lower the conductivity, and greatly if their masses differ widely.", "The conductivity is a mean over directions, for the perfect lattice as it is at 0 K, whether or not that survives to this temperature.", "The force constants were fitted to the forces in 92 randomly displaced supercells, without the long-range forces of Born charges, which need a gap.", "In r²SCAN the crystal has no gap, or one of under 0.1 eV. Heat that electrons carry, which is most of a good metal's, is left out, and so is their scattering of phonons. In our test, InAs, InSb and black phosphorus, whose calculated gaps are under 0.1 eV, came within 13% of their measured conductivities. Cu, TiC and θ-TaN came within 15% of the lattice's part in published calculations that have that scattering, but W was 4 times as high. Al was about 2 to 3.5 times as high as published even without it. TiN, HfN, TaC and NbC, which were checked for their high values, were 4 to 9 times as high as published lattice parts.", "The strongest bonds set the cubic forces' share, which says little of a loosely held atom.", "The carriers' medians are weighted by the heat that each mode carries, and that of the free path needn't be the product of the other two. These medians follow whichever modes still carry the heat, so more scattering can raise them.", "Branches are counted from the lowest at each wavevector.", "The phonons' mesh has 450 wavevectors, and a listed mode's share of the heat is that of all its equivalent wavevectors together. The modes nearest Γ also stand for the longer waves that the mesh misses, so their shares, and those of the lowest frequencies, depend on the mesh.", "Tunnelling between branches is in the conductivity, and is left out of the shares of the heat and of the medians.", "The grains' walls are taken to scatter every phonon. The values by axis within one grain have the bulk crystal's tunnelling.", "An element's sites are numbered in the order in which the structure lists them.", "The heat capacity and the diffusivity too are the vibrations' alone.", "The supercells' electrons are smeared by 0.2 eV, which weakens any anomaly that comes from the Fermi surface.", "Wavevectors q are in the reciprocal axes of the conventional cell."], "structure": {"cell": {"a": 17.243, "b": 2.964, "c": 7.213, "beta": 105.86}, "sites": [["Ga", "4i", 0.0619, 0, 0.6874], ["Ti", "2a", 0, 0, 0], ["Ti", "4i", 0.2101, 0, 0.6541], ["Ti", "4i", 0.3385, 0, 0.0394], ["Ti", "4i", 0.4259, 0, 0.6194], ["O", "4i", 0.2343, 0, 0.1475], ["O", "4i", 0.3108, 0, 0.5414], ["O", "4i", 0.4193, 0, 0.8831]], "relaxed_in": "r²SCAN", "starting_structure": "a calculated one from the Open Quantum Materials Database"}, "values": {"conductivity_W_per_m_K": 5.1, "conductivity_by_axis_W_per_m_K": {"a": 4.4, "b": 6.5, "c": 4.5}, "principal_conductivities_W_per_m_K": [3.8, 4.8, 6.5], "isotopically_pure_conductivity_W_per_m_K": 5.1, "conductivity_in_100_nm_grains_W_per_m_K": 3.9, "conductivity_by_axis_within_one_100_nm_grain_W_per_m_K": {"a": 3.2, "b": 5.3, "c": 3.4}, "frequency_below_which_heat_is_carried_in_100_nm_grains_cm-1": {"50%": 110, "90%": 240}, "percent_of_heat_by_the_lowest_three_branches_in_100_nm_grains": 55, "lattice_thermal_diffusivity_mm2_per_s": 1.5, "isochoric_heat_capacity_MJ_per_m3_K": 3.3, "heat_carriers": {"median_free_path_nm": 18, "median_speed_km_per_s": 3.5, "median_lifetime_ps": 5.0, "percent_of_heat_capacity_that_carries_half_the_heat": 0.87}, "frequency_below_which_heat_is_carried_cm-1": {"50%": 90, "90%": 227}, "percent_of_heat_by_frequency_cm-1": {"0 to 50": 15, "50 to 100": 40, "100 to 150": 17, "150 to 200": 11, "200 to 250": 10, "250 to 300": 3, "over 300": 3}, "percent_of_heat_by_branch": {"1": 23, "2": 19, "3": 23, "4": 5, "5": 3, "6": 2, "7 to 45": 26}, "modes_that_carry_the_most_heat": [{"branch": 3, "at": "q = (1/3, 0, 0)", "equivalent_wavevectors": 2, "frequency_cm-1": 53, "speed_km_per_s": 7.8, "lifetime_ps": 25, "percent_of_heat": 4.8}, {"branch": 3, "at": "q = (0, 1/15, 0)", "equivalent_wavevectors": 2, "frequency_cm-1": 55, "speed_km_per_s": 7.0, "lifetime_ps": 17, "percent_of_heat": 3.3}, {"branch": 1, "at": "q = (0, 1/15, 0)", "equivalent_wavevectors": 2, "frequency_cm-1": 32, "speed_km_per_s": 4.2, "lifetime_ps": 39, "percent_of_heat": 2.7}, {"branch": 3, "at": "q = (1/3, 1/15, 0)", "equivalent_wavevectors": 4, "frequency_cm-1": 76, "speed_km_per_s": 7.1, "lifetime_ps": 7.3, "percent_of_heat": 2.4}, {"branch": 2, "at": "q = (1/3, 0, −1/5)", "equivalent_wavevectors": 2, "frequency_cm-1": 44, "speed_km_per_s": 4.2, "lifetime_ps": 27, "percent_of_heat": 2.2}, {"branch": 1, "at": "q = (0, 1/15, 1/5)", "equivalent_wavevectors": 4, "frequency_cm-1": 45, "speed_km_per_s": 3.5, "lifetime_ps": 24, "percent_of_heat": 2.2}, {"branch": 3, "at": "q = (0, 0, 1/5)", "equivalent_wavevectors": 2, "frequency_cm-1": 69, "speed_km_per_s": 6.8, "lifetime_ps": 9.0, "percent_of_heat": 2.0}, {"branch": 3, "at": "q = (1/3, 1/15, −1/5)", "equivalent_wavevectors": 4, "frequency_cm-1": 92, "speed_km_per_s": 6.6, "lifetime_ps": 6.2, "percent_of_heat": 1.9}], "heat_capacity_weighted_anharmonic_linewidth_percent_of_frequency": 1.9, "cubic_forces_at_classical_thermal_displacements_percent_of_harmonic": 22, "four_phonon_percent_of_heat_carrying_phonons_scattering": 8, "tunnelling_percent_of_conductivity": 7}, "ground_state": {"method": "r²SCAN", "program": "dft", "energy_above_hull_meV_per_atom": 0, "magnetic_order": "none"}, "notes_on_the_results": {"notes": ["The direction of the lowest principal value lies 36° from the normal to b and c.", "The conductivity would be 10% higher without four-phonon scattering, and 1% lower in the relaxation-time approximation.", "Our own correction for the longest sound waves, which phono3py's mesh samples poorly, gives 13% of the conductivity.", "Tunnelling isn't calculated again for the mean values without four-phonon scattering, with one isotope of each element and in grains, but is held at 0.34 W/(m K).", "By the fitted force constants, the lowest optical mode at Γ is 124 cm⁻¹, with 57% of its kinetic energy on Ga and 39% on Ti (20% on Ti3 and 19% on Ti4); and the lowest mode of the waves that double the cell, at the zone-boundary point q = (1, 0, 0), is 72 cm⁻¹, moving the atoms mostly along c, with 60% of its kinetic energy on Ti (25% on Ti3 and 24% on Ti2), 21% on Ga and 19% on O.", "A separate calculation of its harmonic spectrum, by frozen waves, found no imaginary mode at its own wavevectors."]}, "run_times": {"this_property": ["Drawing of randomly displaced supercells: 2 s on 4 vCPUs (AMD EPYC).", "r²SCAN single point, 96 runs: from 23 s (45 atoms, 36 k-points) to 86 s (75 atoms, 48 k-points) on 16 vCPUs (AMD EPYC), summing to 76 min.", "phono3py and FourPhonon, phonon Boltzmann transport with three-phonon scattering and randomly sampled four-phonon processes, after a fit of force constants to given forces (15 atoms, 450 three-phonon q-points): 4.1 min on 16 vCPUs (AMD EPYC).", "Together these used 21 vCPU-hours."]}}